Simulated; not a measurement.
{"formula": "Zn3Co2Fe12O24", "space_group": "Imm2", "property": "Bader charges", "method": {"name": "r²SCAN+U (U = 2.3 eV on Co and 2.5 eV on Fe), with Bader's analysis of the density", "program": "our DFT code", "known_error": "In our tests on over 100 crystals, our DFT code's and VASP's mean charges of an element differed by 0.01 e in the median, and by about 0.3 e at most, in perchlorates, where our DFT code's match a calculation with all the electrons."}, "notes": ["Sites are numbered by element in the order of the structure's list, and are given only where an element's atoms differ by 0.05 e or more.", "A Bader charge is not an oxidation state: in a salt it's usually smaller, and in an alloy it also counts how the atoms share the space.", "Our own script averages the atoms' charges, and gives any maximum of the density on a bond between two like atoms of a non-metal or metalloid to those atoms.", "The remaining notes are on the crystal's structure and ground state.", "In our tests on oxides, the gap in r²SCAN with a U missed measured ones by 0.5 eV on average, and was about as often too wide as too narrow.", "r²SCAN+U can choose the wrong magnetic order, or give one to a crystal that really has none."], "values": {"mean_charges_e": {"Zn": 1.36, "Co": 1.62, "Fe": 1.91, "O": -1.26}, "charges_of_unlike_sites_e": {"O1": -1.17, "O2": -1.28, "O3": -1.24, "O4": -1.28, "O5": -1.29, "O6": -1.26, "O7": -1.2, "O8": -1.28, "O9": -1.29, "O10": -1.26}, "mean_basin_volumes_Å3": {"Zn": 11.0, "Co": 9.9, "Fe": 7.5, "O": 12.8}}, "structure": {"cell": {"a": 5.978, "b": 17.949, "c": 8.401}, "sites": [["Zn", "2a", 0, 0, 0], ["Zn", "4d", 0, 0.3357, 0.0058], ["Co", "4d", 0, 0.1671, 0.2538], ["Fe", "4c", 0.2529, 0, 0.3775], ["Fe", "4d", 0, 0.0801, 0.6301], ["Fe", "4d", 0, 0.2488, 0.6305], ["Fe", "4d", 0, 0.4177, 0.6239], ["Fe", "8e", 0.2503, 0.1662, 0.8772], ["O", "4c", 0.2161, 0, 0.6], ["O", "4c", 0.2711, 0, 0.134], ["O", "4d", 0, 0.0787, 0.3678], ["O", "4d", 0, 0.0908, 0.8684], ["O", "4d", 0, 0.2438, 0.8705], ["O", "4d", 0, 0.2527, 0.3839], ["O", "4d", 0, 0.4015, 0.397], ["O", "4d", 0, 0.4228, 0.8639], ["O", "8e", 0.2268, 0.1665, 0.6367], ["O", "8e", 0.2369, 0.3308, 0.6257]], "relaxed_in": "r²SCAN+U (U = 2.3 eV on Co and 2.5 eV on Fe)", "starting_structure": "a calculated one from the Materials Project"}, "ground_state": {"method": "r²SCAN+U", "program": "our DFT code", "energy_above_hull_meV_per_atom": 80, "magnetic_order": "ferrimagnetic"}, "run_times": {"this_property": ["Our DFT code, r²SCAN+U single point with Bader charges (41 atoms, 120 k-points, spin-polarised): 4.7 min on 16 vCPUs (Intel Xeon)."]}}